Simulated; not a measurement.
{"formula": "Na2Ba2BiSb", "space_group": "P-6m2", "property": "Bader charges", "method": {"name": "r²SCAN+rVV10, with Bader's analysis of the density", "program": "our DFT code", "known_error": "In our tests on over 100 crystals, our DFT code's and VASP's mean charges of an element differed by 0.01 e in the median, and by about 0.3 e at most, in perchlorates, where our DFT code's match a calculation with all the electrons."}, "notes": ["A Bader charge is not an oxidation state: in a salt it's usually smaller, and in an alloy it also counts how the atoms share the space.", "Our own script averages the atoms' charges, and gives any maximum of the density on a bond between two like atoms of a non-metal or metalloid to those atoms.", "The values leave out spin–orbit coupling.", "The remaining notes are on the crystal's structure and ground state.", "The ground state's two gaps alone don't show whether spin–orbit coupling has inverted the bands.", "Without spin–orbit coupling, the gap in r²SCAN+rVV10 of a compound of Pb, Bi or Po can be far wider than the real one, as it is in PbTe and Bi₂Te₃.", "With spin–orbit coupling a gap in r²SCAN+rVV10 is usually too narrow, unless the bands are inverted, so it needn't be nearer the real one than the gap without."], "values": {"mean_charges_e": {"Na": 0.76, "Ba": 1.26, "Bi": -2.0, "Sb": -2.04}, "mean_basin_volumes_Å3": {"Na": 10.9, "Ba": 32.2, "Bi": 63.4, "Sb": 61.8}}, "structure": {"cell": {"a": 5.296, "c": 8.701}, "sites": [["Na", "1a", 0, 0, 0], ["Na", "1d", "1/3", "2/3", 0.5], ["Ba", "2i", "2/3", "1/3", 0.2473], ["Bi", "1b", 0, 0, 0.5], ["Sb", "1c", "1/3", "2/3", 0]], "relaxed_in": "r²SCAN+rVV10", "starting_structure": "a calculated one from the Open Quantum Materials Database"}, "ground_state": {"method": "r²SCAN+rVV10", "program": "our DFT code", "energy_above_hull_meV_per_atom": 41, "magnetic_order": "none"}, "run_times": {"this_property": ["Our DFT code, r²SCAN+rVV10 single point with Bader charges (6 atoms, 245 k-points): 21 s on 4 vCPUs (Intel Xeon)."]}}